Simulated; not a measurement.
{"fragment": "WHBr", "formula": "WHBr", "face": "W(110)", "about": "Part of a network of reactions for the thermal atomic layer deposition of W on itself. The slab was cut from the crystal at rev-vdW-DF2's lattice (a = 3.172 Å), and is 6.7 Å thick, with its lowest 50% of atoms held. In rev-vdW-DF2's tests of this slab with Cl, CO and an adatom, a finer k-mesh than the energies' moved an energy of adsorption by up to 0.04 eV (2.1%), a wider cell (where the site was the same) by 0.010 eV (0.5%), and more held layers by 0.02 eV (0.8%), where the percentages are of those energies' mean size.", "method": "Plane-wave PAW DFT. rev-vdW-DF2 made the structures and vibrations, from starts that learned potentials proposed, and r²SCAN+rVV10, optB88-vdW and RPBE are single points on those structures. optB88-vdW is close kin to rev-vdW-DF2, so their agreement shows little, and RPBE has no dispersion, so it binds large fragments too weakly. A star marks what is adsorbed. Each fragment is alone in its cell on a clean face, where a film that grows is crowded and rough. Energies are electronic, with no zero-point energy unless they say so. The slab is W64, with its lowest 32 atoms held, in a cell of 1.14 nm² by 25 Å, with a dipole correction. Its k-mesh is 3×3 for structures and 3×3 for energies, which are extrapolated from a Gaussian smearing of 0.2 eV. Each energy had a search for lower electronic states. rev-vdW-DF2's also tested for a magnet, and the other methods have spin only where it found one. Free molecules and solids were relaxed in rev-vdW-DF2 too, in cells and meshes of their own, and each method has one cutoff for them and the slab. Atoms count as bonded within 1.22 times the sum of their covalent radii plus 0.1 Å, and hollows of different stacking aren't told apart. Wavenumbers are with the slab held still, so by the reduced mass the stretch of a bond to one of its atoms is too low, by up to about half where that atom is much the lighter.", "search": "The learned potential PET-MAD relaxed 40 starts, which were made by docking it at random sites. It then tried 16 changes to the lowest. Another learned potential relaxed 96 more starts. DFT relaxed 5 of the proposed structures.", "known_errors": ["Against 9 binding energies of H, O and small molecules on Ru, Rh and Ir, derived from measurements, the mean absolute error was 0.33 eV (29% of the mean size) in rev-vdW-DF2, 0.49 (43%) in r²SCAN+rVV10, 0.33 (29%) in optB88-vdW and 0.29 (25%) in RPBE. In rev-vdW-DF2, all of them were too strong. RPBE's error is mostly that of NH₃ and two alkanes, which it binds too weakly or not at all. In rev-vdW-DF2, 7 differences between them of over 0.2 eV (0.61 on average) were 25% off, and 100% had the right sign. So rev-vdW-DF2 missed our pass mark (0.2 eV and 25%, with differences under 50% off and 85% right in sign). Trends between faces are barely tested. No measured case had a halogen, a precursor or a large ligand, or was on Mo or a compound.", "In all 26 whole reactions that were checked against tabulated enthalpies (of metal halides, carbonyls and RuO₄), all four methods put the way from the gaseous precursor to the film too far uphill, by a mean 1.6 to 1.9 eV a molecule (47% to 57% of the mean size). Their spread doesn't show this error, and how it's shared among the steps is unknown.", "A random 75 early fragments were searched again, about three times as hard and from another seed. In rev-vdW-DF2 that found a state over 0.1 eV lower (3% of a mean formation energy) in 6 of them, by at most 0.8 eV. The larger ones among them had had about 50 to 65 starts on PET-MAD, where later ones have 112."], "first_starts_that_became_something_else_on_PET-MAD": {"WH* + Br*": 5, "WBr* + H*": 1, "W* + Br* + H*": 1}, "formation_energy_eV": {"reaction": "W(solid) + HBr(g) → WHBr*", "rev-vdW-DF2": -1.66, "r²SCAN+rVV10": -1.85, "optB88-vdW": -1.75, "RPBE": -1.23, "range": "0.62 eV, 38% of their mean size (0.19 eV without RPBE)", "signs": "agree"}, "in_rev-vdW-DF2": {"bonded": "W to 4 W; Br to 1 W; H to 1 W", "bonds_to_the_slab_Å": {"W1–W(s)": [2.5, 2.5, 2.85, 2.92], "Br2–W(s)": [2.75], "H3–W(s)": [1.9]}, "own_bonds_Å": {"W1–Br2": 2.53, "W1–H3": 1.83}, "bader_charge_e": -0.59, "bader_charges_e": {"W1": 0.35, "Br2": -0.5, "H3": -0.44}, "work_function_eV": {"clean": 5.02, "with_it": 4.72}, "d_band_centre_of_the_bonded_atoms_when_clean_eV": 0.0, "largest_move_of_a_slab_atom_Å": 0.13, "wavenumbers_cm-1": "51 58 95 103 172 209 520 1252 1459", "poses_and_their_eV_above_it_on_the_structures_mesh": [["W to 4 W; Br to 1 W; H to 1 W", 0.0], ["W to 4 W; H to 2 W", 0.37], ["W to 4 W; Br to 3 W; H to 2 W", 0.5]], "structure_Å": "W1 0.00 0.00 1.93; Br2 1.92 -1.36 2.87; H3 -1.49 1.06 1.99; W(s) -0.89 -1.35 0.01; W(s) -1.81 1.28 0.13; W(s) 1.87 -1.32 0.12; W(s) 0.97 1.29 0.01"}, "run_times": ["a search for a fragment's poses with the learned potential PET-MAD (67 atoms): 106 s on 16 vCPUs (AMD EPYC).", "relaxations with a learned potential, and not DFT (67 atoms): 12 s on one shared H100.", "rev-vdW-DF2 relaxation of a slab, 6 runs (64 to 67 atoms): 78 to 596 s each on 16 vCPUs (AMD EPYC, Intel Xeon).", "rev-vdW-DF2 single point on a slab, with a search for lower electronic states, 3 runs (64 to 67 atoms): 122 to 541 s each on 16 vCPUs (AMD EPYC, Intel Xeon).", "r²SCAN+rVV10 single point on a slab, with a search for lower electronic states, 2 runs (64 to 67 atoms): 151 to 243 s each on 16 vCPUs (AMD EPYC, Intel Xeon).", "optB88-vdW single point on a slab, with a search for lower electronic states, 2 runs (64 to 67 atoms): 45 to 102 s each on 16 vCPUs (AMD EPYC, Intel Xeon).", "RPBE single point on a slab, with a search for lower electronic states, 2 runs (64 to 67 atoms): 29 to 96 s each on 16 vCPUs (AMD EPYC).", "rev-vdW-DF2 force constants of an adsorbate by finite differences in the DFT code (67 atoms): 2,792 s on 16 vCPUs (Intel Xeon)."]}